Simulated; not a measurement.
{"formula": "La21Mn8Sn7C12", "space_group": "Fm-3m", "property": "surface energy and work function", "of": {"face": "(1 1 1)", "terminations": ["La, with Mn at 0.73 Å beneath it as cut", "Mn, with 3 C at 0.34 Å beneath it as cut"]}, "method": {"name": "r²SCAN on a slab", "program": "dft", "known_error": "In our r²SCAN tests on four faces of Fe and Ni, work functions were 0.25 to 1.0 eV too low, and Fe's mean surface energy matched measurement; other magnets' are untested."}, "notes": ["The slab was started in the crystal's magnetic order, and no other was tried at the face.", "The surface stress is rough: in our test on one face of a metal, it went from 0.8 to 1.9 N/m with the mesh and the thickness.", "The moments are sizes, for each element's outermost atoms, however deep those lie. Each is within a sphere whose radius is about 0.4 of its atom's shortest bond, so a change in that bond at the face changes the value by that alone.", "The cut breaks 15.8 La–La (3.85 to 4.02 Å), 7.5 La–Sn (3.39 to 3.48 Å), 5.0 La–C (2.67 Å) and 5.0 La–Mn (3.25 Å) bonds per nm², for the two new faces together.", "The slab's two sides differ, so its energy and stress are their means, and any pair of numbers is in the order of the terminations.", "The slab is bare and stoichiometric. A learned potential (PET-OMat) chose its cut and starting positions, from which r²SCAN relaxed it, with its middle held. A reconstruction may have been missed, and no other thickness was tried.", "The values leave out spin–orbit coupling.", "The remaining notes are on the crystal's structure and ground state.", "r²SCAN can give a metal moments that are too large, or that the real one lacks, and can choose the wrong order."], "caution": "The crystal's structure or ground state is in some doubt; see the notes after the results.", "values": {"mean_surface_energy_J_per_m2": 0.91, "work_function_eV": [2.43, 2.9], "mean_tensile_surface_stress_averaged_over_directions_N_per_m": 1.1, "outer_atoms_move_out_from_slab_middle_A": [{"La": -0.37}, {"Mn": -0.14}], "moment_within_spheres_of_topmost_atoms_μB": [{"Mn": 2.69}, {"Mn": 2.7}], "their_moment_within_spheres_in_the_crystal_μB": [{"Mn": 2.17}, {"Mn": 2.17}]}, "structure": {"cell": {"a": 16.646}, "sites": [["La", "4a", 0, 0, 0], ["La", "32f", 0.1336, 0.1336, 0.1336], ["La", "48i", 0.5, 0.1678, 0.1678], ["Mn", "32f", 0.308, 0.308, 0.308], ["Sn", "4b", 0.5, 0.5, 0.5], ["Sn", "24e", 0.2092, 0, 0], ["C", "48g", 0.1109, 0.25, 0.25]], "relaxed_in": "r²SCAN", "starting_structure": "a measured one from the Crystallography Open Database", "slab": {"atoms": 96, "thickness_A": 19.2, "surface_cell": {"a": 11.77, "b": 11.77, "gamma": 120.0}}}, "ground_state": {"method": "r²SCAN", "program": "dft", "energy_above_hull_meV_per_atom": 0, "magnetic_order": "antiferromagnetic", "kind_of_order_is_decided_in_this_method": false}, "notes_on_the_results": {"notes": ["The remaining notes are on the crystal's structure and ground state.", "The magnetic order is undecided, since the lowest states are too close to rank with confidence.", "Against the structure on which the magnetic orders were first compared, the lowest one's relaxation shifts atoms by up to 0.06 Å."]}, "run_times": {"this_property": ["The learned potential PET-OMat, first guess at the structure, which DFT may not use (48 atoms): 9 s on 4 vCPUs (AMD EPYC).", "The learned potential PET-OMat, screening and relaxations of candidate slabs, 3 runs (at most 96 atoms): from 43 s (1 face) to 2.2 min (3 faces) on 16 vCPUs (Intel Xeon), summing to 3.9 min.", "r²SCAN relaxation in a fixed cell, 3 runs (96 atoms, spin-polarised, cell with vacuum): from 17 min (16 k-points, 8 steps) to 19 min (12 k-points, 7 steps) on 32 vCPUs (Intel Xeon), summing to 53 min.", "r²SCAN relaxation in a fixed cell (96 atoms, 16 k-points, spin-polarised, cell with vacuum, 8 steps): 12 min on 16 vCPUs (Intel Xeon).", "r²SCAN single point, 4 runs (spin-polarised): from 10 min to 20 min (both of those: 96 atoms, 25 k-points, cell with vacuum) on 16 vCPUs (Intel Xeon), summing to 55 min.", "r²SCAN single point, 3 runs (spin-polarised): from 9.2 min (96 atoms, 20 k-points, cell with vacuum) to 12 min (48 atoms, 240 k-points) on 32 vCPUs (Intel Xeon), summing to 31 min.", "Together these used 64 vCPU-hours.", "These runs were for 4 cuts of its faces together."]}}